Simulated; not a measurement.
{"formula": "Au2Zn2In", "space_group": "I4/mmm", "property": "plasma frequency and Fermi velocity", "method": {"name": "r²SCAN", "program": "The DFT code and BoltzTraP2 26.3.1", "known_error": "In our tests on 28 metals, its plasma frequencies missed the measured ones by 13% in the median and were mostly too high, most of all in the magnets Fe and FeSn, at 1.7 and 2.6 times the measured."}, "notes": ["BoltzTraP2 interpolated the bands from 525 irreducible k-points. The sums over the Fermi surface are at 300 K, without spin–orbit coupling. The plasma frequency is Drude's, unscreened. All electrons are taken to have one mean free path λ, which isn't calculated. Correlations that make electrons heavier are left out."], "structure": {"cell": {"a": 3.733, "c": 13.183}, "sites": [["Au", "4e", 0, 0, 0.3924], ["Zn", "4d", 0, 0.5, 0.25], ["In", "2a", 0, 0, 0]], "relaxed_in": "r²SCAN", "starting_structure": "a calculated one from the Alexandria database"}, "values": {"plasma_frequency_eV": 7.04, "rms_fermi_velocity_1e5_m_per_s": 10.5, "resistivity_times_mean_free_path_1e-16_ohm_m2": 10.9, "lowest_plasma_frequency_eV": 6.31, "highest_plasma_frequency_eV": 7.38, "resistivity_times_mean_free_path_along_best_axis_1e-16_ohm_m2": 10.3, "resistivity_times_mean_free_path_along_worst_axis_1e-16_ohm_m2": 12.3}, "ground_state": {"method": "r²SCAN", "program": "dft", "energy_above_hull_meV_per_atom": 58, "magnetic_order": "none"}, "notes_on_the_results": {"notes": ["The plasma frequency is 7.38 eV in the ab plane and 6.31 along c, with a root mean square of 7.04. On their own k-mesh, these sums have 0.32 states per eV and atom at the Fermi level.", "The resistivity times λ is 10.3 × 10⁻¹⁶ Ω m² in the ab plane and 12.3 along c, with a harmonic mean of 10.9."]}, "run_times": {"this_property": ["r²SCAN single point with band energies, 4 runs (5 atoms, 512 k-points): from 9 s (bands at 87 k-points) to 27 s (bands at 320 k-points) on 4 vCPUs (AMD EPYC), summing to 72 s.", "r²SCAN single point with band energies (5 atoms, 512 k-points, bands at 525 k-points): 11 s on 16 vCPUs (AMD EPYC).", "BoltzTraP2, band interpolation and Boltzmann transport, 3 runs (5 atoms): from 7 s (5 bands, 87 irreducible k-points) to 10 s (5 bands, 525 irreducible k-points) on 4 vCPUs (AMD EPYC), summing to 24 s.", "Together these used 9.3 vCPU-minutes."]}}